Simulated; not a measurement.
{"formula": "RuZnSn4", "space_group": "I4/mcm", "property": "electric field gradients and quadrupole couplings", "method": {"name": "r²SCAN", "program": "dft", "known_error": "In our tests on 74 crystals, 83 quadrupole couplings of various elements lay typically 10% from the measured ones, and within 25% four times in five, though small ones can be far off."}, "notes": ["The gradients are for atoms at rest. Vzz is the tensor's principal value of largest size. A coupling is the size of eQVzz/h, for the isotope's tabulated quadrupole moment Q (Stone, IAEA, INDC(NDS)-0833, 2021).", "Spin–orbit coupling is left out, which can move the gradients at and beside Sn. In our tests it moved some heavy elements' by next to nothing, and Bi's in Bi₂Se₃ by over half.", "The remaining notes are on the crystal's structure and ground state.", "r²SCAN puts grey tin, the reference for Sn, about 0.1 eV per atom too far below white tin, the metal (against the real difference in Mehl et al., arXiv:2010.07168). So a metal's formation energy can be about 0.1 eV too high for each Sn atom, as our fit to measured intermetallics also finds, with a wide scatter. That changes its energy above the hull only where elemental Sn is a competing phase."], "caution": "Some of these results are doubtful; see the notes after them.", "values": {"sites": {"Ru": {"Vzz_1e21_V_per_m2": 0.37, "asymmetry": 0.0, "isotope": "101Ru", "quadrupole_coupling_size_MHz": 4.12, "highest_NQR_line_MHz": 1.24}, "Zn": {"Vzz_1e21_V_per_m2": -7.42, "asymmetry": 0.0, "Vzz_axis": "along c (towards a neighbouring Ru)", "isotope": "67Zn", "quadrupole_coupling_size_MHz": 21.9, "highest_NQR_line_MHz": 6.57}, "Sn": {"Vzz_1e21_V_per_m2": 5.52, "asymmetry": 0.96}}}, "structure": {"cell": {"a": 6.781, "c": 10.928}, "sites": [["Ru", "4a", 0, 0, 0.25], ["Zn", "4c", 0, 0, 0], ["Sn", "16l", 0.1552, 0.6552, 0.1372]], "relaxed_in": "r²SCAN", "starting_structure": "a calculated one, made by putting other elements into a structure from the Materials Project or the Crystallography Open Database and relaxing it with the learned potential PET-OMat"}, "ground_state": {"method": "r²SCAN", "program": "dft", "energy_above_hull_meV_per_atom": 32, "magnetic_order": "none"}, "notes_on_the_results": {"notes": ["At Ru and Sn, a coarser mesh of k-points may change the gradient by up to a quarter, or by 0.04 × 10²¹ V/m² where it is small.", "Where the asymmetry is near 1, Vzz's sign and axis say little."]}, "run_times": {"this_property": ["r²SCAN single point with electric field gradients (12 atoms, 800 k-points): 11 s on 16 vCPUs (AMD EPYC).", "r²SCAN single point with electric field gradients (12 atoms, 432 k-points): 17 s on 4 vCPUs (AMD EPYC).", "Together these used 4.1 vCPU-minutes."]}}